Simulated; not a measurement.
{"formula": "Li5La5Si4N12", "space_group": "P-4b2", "property": "point defect", "of": {"defect": "La on Li's site", "site": ["Li", "8i", 0.1153, 0.293, 0.1443]}, "method": {"name": "r²SCAN supercell at one k-point, searched from several starting structures in PBEsol, corrected for its size, and set against HSE06's band edges", "program": "VASP 6.6.1, with our DFT code for the band edges and the permittivity, and pydefect 0.10.1 for the correction"}, "notes": ["Charges from +2 to 0 were calculated, in a supercell of 104 atoms whose images lie 11.2 Å apart. There, at one mean-value k-point, away from Γ, VASP relaxed eleven defect structures with PBEsol, and then, with r²SCAN, the best at each charge that the defect held. A relaxation stops, often at its first step in the second functional, once it is predicted to gain under 4 meV more in the first or 8 meV in the second, and that gain is counted. One that runs out of steps may have up to 50 meV left. The size correction (after Kumagai and Oba) uses a static permittivity of 17.3 to 18.5 by axis. Of two sites it is on the one that is lowest at a charge of +2, by 0.66 eV in PBEsol. Its other charges were started only there, and on another site its levels may differ.", "The remaining notes are on the crystal's structure and ground state.", "The gap in r²SCAN is typically 20 to 30% too narrow, by our tests."], "caution": "Some of these results are doubtful; see the notes after them.", "values": {"host_band_gap_eV": 3.54, "stable_charges": [2, 1], "further_charges_may_be_stable": true, "transition_levels": [{"charges": "+2/+1", "above_valence_band_eV": null, "below_conduction_band_eV": null}], "formation_energy_with_fermi_level_at_valence_band_top_eV": {"+2": -3.2, "+1": null}, "formation_energy_with_fermi_level_in_mid_gap_eV": 0.34, "growth_for_these_energies": {"favours_the_defect": "most", "chemical_potentials_from_elements_at_0_K_eV": {"La": -0.81, "Li": -0.32}, "in_equilibrium_with": ["solid LaN from our own calculations", "solid La₅Si₃N₉ from the Materials Project", "solid La₁₀Si₈N₃ (structure by analogy)"]}, "opposite_growth": {"chemical_potentials_from_elements_at_0_K_eV": {"La": -2.23, "Li": -0.48}, "in_equilibrium_with": ["N₂ gas at 1000 K and 1 bar", "solid Li₂SiN₂ from our own calculations", "solid Li₅SiN₃ from our own calculations"], "adds_to_formation_energy_eV": 1.25}, "unpaired_electrons": {"+2": 0, "+1": 1}}, "structure": {"cell": {"a": 11.043, "c": 5.586}, "sites": [["Li", "2c", 0, 0.5, 0], ["Li", "8i", 0.1153, 0.293, 0.1443], ["La", "2d", 0, 0.5, 0.5], ["La", "8i", 0.1178, 0.8773, 0.2672], ["Si", "8i", 0.1105, 0.7323, 0.7628], ["N", "4g", 0.2128, 0.7128, 0], ["N", "4h", 0.1722, 0.6722, 0.5], ["N", "8i", 0.0301, 0.3325, 0.8051], ["N", "8i", 0.1062, 0.8909, 0.734]], "relaxed_in": "r²SCAN", "starting_structure": "a calculated one from the Materials Project"}, "ground_state": {"method": "r²SCAN", "program": "our DFT code", "energy_above_hull_meV_per_atom": 0, "magnetic_order": "none"}, "notes_on_the_results": {"notes": ["Aligned by the mean electrostatic potential, HSE06's valence-band top lies 0.54 eV below r²SCAN's, and its conduction-band bottom 0.11 eV above r²SCAN's, whose gap is 2.89 eV with the supercell's settings. Unless it is said below, a deep level stays put while those edges move, so its depth changes by that edge's shift.", "The charges' crossing (+2/0) lies 2.91 eV above the valence-band top.", "At a charge of +2, it has 3 N at 2.26 to 2.43 Å, where Li had 4 N at 2.06 to 2.24 Å and 1 Li at 2.16 Å (of which 1 Li is now 2.81 Å away and 1 N is now 2.91 Å away), and lies 0.7 Å off the site. At a charge of 0, it has 3 N at 2.33 to 2.54 Å, where Li had 4 N at 2.06 to 2.24 Å and 1 Li at 2.16 Å (of which 1 Li is now 2.85 Å away and 1 N is now 3.00 Å away), and lies 0.8 Å off the site. At a charge of +1 the defect has the localised electron. 30% of its orbital is on one La, with 32% in all on three more La nearby. The first La's 7 bonds to N, of 2.26 to 3.22 Å, change by between −0.10 and +0.07 Å.", "The following capture's numbers are only for information, and aren't settled, since the energy of one of its two charges isn't. At a charge of +1 the defect can capture a hole from the valence-band top, which frees 2.55 eV. The atoms then move, by 2.0 amu^½ Å in mass-weighted distance, and give 0.44 eV to phonons, so the emission peaks at 2.11 eV. Of that relaxation, 0.19 eV is the correction for the cell's size, mostly for the ions' polarisation beyond it. The motion and its forces are only those within the cell. By the forces that set off that motion, the phonons' mean energy is 58 meV, and so the Huang–Rhys factor is 7.6. That makes the band 0.38 eV wide at half its height in the cold, and 0.42 eV at 300 K. The two states' parabolas cross 2.5 eV up, which is the classical barrier to capture without light. Any error in HSE06's gap passes into these energies.", "Where La has a partly filled d or f shell, its levels are less sure, since r²SCAN misplaces such a shell. Much of the conduction-band bottom lies on La, whose 4f levels r²SCAN misplaces, so the defect's levels are less sure than usual. No run was made at a negative charge, since the search stops where PBEsol shows no level of the defect's own for more electrons, so such a state isn't ruled out.", "At a charge of +1 the electron settles on La, whose empty 4f levels r²SCAN puts too low, so that charge's energy and levels aren't settled. Whether a charge more negative than +1 is stable isn't known, since that turns on an energy that this method can't give.", "These numbers aren't settled, and are only for information. With the Fermi level at the valence-band top, the formation energy came out at −0.65 eV at a charge of +1 and 2.63 eV at 0. A localised carrier's energy is from an orbital of the distorted cell without it, and moves with its band edge from r²SCAN to HSE06. Counted from the valence-band top, the runs put the level (+2/+1) at 2.55 eV and the level (+1/0) at 3.27 eV.", "N₂ is taken as no richer than at 1000 K and 1 bar, and all else is at 0 K. With the Fermi level less than 1.60 eV above the valence-band top its energy is below zero, so it would form until it had pushed the Fermi level back.", "Only the nearest neighbours are listed, so longer bonds may be left out. HSE06 often makes so wide a gap too narrow, by a few tenths of an eV or, in the widest, by over 2 eV, so levels may lie further from one edge or both than is given, and one just inside the true gap may be missed. The edges' error also passes into the formation energies of charged states, and of those with a shallow or localised carrier."], "on_the_method": {"known_error": "This sort of defect wasn't checked systematically, but donors' levels deeper than 0.1 eV were 0.4 eV from measured ones on average, and anion vacancies' 0.6 eV; formation energies were 0.5 eV off for Schottky and Frenkel pairs, nearly all in halides, and a like calculation of neutral oxygen vacancies was 0.8 eV off."}}, "run_times": {"this_property": ["Our DFT code, r²SCAN single point (52 atoms, 12 k-points): 20 s on 4 vCPUs (Intel Xeon).", "Our DFT code, HSE06 single point with band energies (52 atoms, 12 k-points, bands at 2 k-points): 3.7 min on 32 vCPUs (Intel Xeon).", "Our DFT code, r²SCAN single point with band energies (52 atoms, 32 k-points, bands at 4 k-points): 20 s on 16 vCPUs (Intel Xeon).", "Our DFT code, r²SCAN DFPT Γ-point phonons, permittivity and Born charges with their ground state (52 atoms, 24 k-points, further k-points of its own for the field's response): 1.8 min on 16 vCPUs (AMD EPYC).", "pydefect, finite-size charge corrections, 14 runs: 2 to 10 s each on 4 vCPUs (AMD EPYC), summing to 65 s.", "Its runs, timed or not, include those on the perfect crystal, and any on an element, but not those behind its hull of competing phases."]}}